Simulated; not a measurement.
{"formula": "Mn3FeN3", "space_group": "P6_3/mmc", "property": "magnetocrystalline anisotropy and orbital moments", "method": {"name": "r²SCAN with spin–orbit coupling, in the projected form, by second variation, summed by tetrahedra, without the spins' canting", "program": "dft", "known_error": "On 20 ferromagnetic metals in our tests, given their measured structures and orders, it had the measured easy direction for 16 and the anisotropy constant within a factor of two for 10, but another order can reverse its sign. r²SCAN has no unique form for spins that can tilt. On 60 random magnets with small cells, in the DFT code but with smearing, older PAW data and coarser k-meshes, the spin–orbit part in its multicollinear form, which we trust less, differed from the projected form's by a median of 21%, and had the other sign for 6."}, "notes": ["These values belong to the calculated collinear order, which may well not be the real one, and another order would have others.", "The anisotropy is for 0 K, and includes the dipolar energy. We haven't tested the orbital moments against measurements.", "The remaining notes are on the crystal's structure and ground state.", "r²SCAN can give a metal moments that are too large, or that the real one lacks, and can choose the wrong order.", "r²SCAN's large moments on Mn made several metals' volumes over 5% too large in our tests.", "r²SCAN puts the magnetic metals Cr, Fe and Co too low in energy beside many of their compounds, so this crystal's energy above the hull may be too high."], "caution": "The crystal's structure or ground state is in some doubt; see the notes after the results.", "structure": {"cell": {"a": 6.91, "c": 3.933}, "sites": [["Mn", "6h", 0.8335, 0.667, 0.25], ["Fe", "2c", "1/3", "2/3", 0.25], ["N", "6h", 0.1751, 0.3502, 0.25]], "relaxed_in": "r²SCAN", "starting_structure": "a calculated one from the Materials Project"}, "values": {"anisotropy_constant_MJ_per_m3": -3.0, "anisotropy_energy_meV_per_magnetic_atom": -0.38, "easy_plane_at_right_angles_to": "c", "direction_is_clear_of_the_k_point_error": true, "orbital_moments_μB": {"spins along c": {"Mn": 0.003, "Fe": 0.022}, "spins along a": {"Mn": -0.002, "Fe": 0.045}}}, "ground_state": {"method": "r²SCAN", "program": "dft", "energy_above_hull_meV_per_atom": 90, "magnetic_order": "antiferromagnetic"}, "notes_on_the_results": {"notes": ["In the calculated order, spins are opposed in half of the Mn–Mn pairs at 2.80 Å and in half of the Fe–Mn pairs at 2.80 Å. The real crystal's pattern can be another.", "Spin–orbit coupling is added to the collinear state by second variation. In r²SCAN the spin moments within atomic spheres are Mn ±3.17, Fe ±2.75, N ±0.05 μB. The magnetic atoms are taken to be those of Mn and Fe.", "The spins lie in the plane at right angles to c. Along c they cost 0.380 meV per magnetic atom more, so K = −3.00 MJ/m³.", "In meV per magnetic atom, the energy along a less that along c is made of −0.344 from spin–orbit coupling in second variation with smearing, −0.001 from removing the smearing and −0.035 from the dipolar fields between the atoms (without a sample's shape). Half the change in each element's spin–orbit energy is Mn −0.233, Fe −0.117, N +0.006. That splits what two elements cause together equally between them, and would add up to the first part if second order were exact.", "Orbital moments are means over a site's atoms, projected on orthogonalised (Löwdin) atomic orbitals, in second variation, and positive where parallel to the atom's spin.", "The dipolar part is summed over the spin density of the run without spin–orbit coupling. It leaves out each atom's field on itself, taking an atom to be all the points that lie nearest to it. With touching spheres as the atoms, it would be −0.048 meV per magnetic atom, in place of −0.035.", "In its projected form, r²SCAN sees the spin density only along the direction that is being tested, so a tilt of the spins away from that direction has no exchange field. Symmetry lets the spins cant when they lie along some of these directions. The projected form leaves out the energy of that canting, which can exceed the whole anisotropy, and reverse its sign.", "The finest k-mesh has 1,152 points. The directions' energies are summed on it by tetrahedra, which have no smearing but converge more slowly with the k-mesh. The density, the spin and orbital moments and the elements' shares have a Gaussian smearing of 0.1 eV. The PAW data and the cutoff, of 561 eV, are the defaults of the DFT code.", "The remaining notes are on the crystal's structure and ground state.", "In its magnetic order, a distortion shifts atoms by up to 0.08 Å, which is averaged out in the structure that is given."]}, "run_times": {"this_property": ["r²SCAN single point (28 atoms, 144 k-points, spin-polarised): 54 s on 8 vCPUs (Intel Xeon).", "NumPy and SciPy, dipolar sum over the spin density: 17 s on 8 vCPUs (Intel Xeon).", "r²SCAN single point with force-theorem magnetic anisotropy, continued from the converged state (28 atoms, 144 k-points, 1,152-point k-mesh for the non-self-consistent bands, spin-polarised): 11 min on 8 vCPUs (Intel Xeon).", "Together these used 98 vCPU-minutes."]}}